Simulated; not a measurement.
{"formula": "Sr3Fe2O8", "space_group": "R-3m", "property": "relaxed structure and formation energy", "method": {"name": "r²SCAN+U (U = 2.5 eV on Fe)", "program": "dft", "known_error": "On oxides and halides with a U in our tests, it missed measured formation enthalpies by 0.03 eV per atom and volumes by 1% on average. Its competing phases and elements may have used any of our builds. Put on one zero, their energies agreed within 0.13 meV per atom in nine of ten, but about one magnetic run in fifty ended in another state."}, "notes": ["A learned potential took the relaxation's first steps, and DFT finished it. No distortion of lower symmetry was looked for, except any that an order of spins or orbitals brings, so the crystal may be unstable against one.", "The hull is built from a list of measured and predicted phases of these elements, in the same method. Most of those were relaxed by a learned potential and then loosely by DFT, which in a few left the potential's cell as it was.", "The energies of the metals with a U, and of O₂, F₂ and Cl₂, each have a shift that is fitted to measured formation enthalpies.", "A label such as Sr1 counts that element's sites, in the structure's order.", "The formation energy is relative to fcc Sr (ferromagnetic in r²SCAN, unlike the real metal; the moments lower that metal by about 8 meV per Sr atom), Fe's fitted energy and O₂'s fitted energy.", "Our list of phases has no other structure of this formula, so none was compared.", "In our tests on oxides, the gap in r²SCAN with a U missed measured ones by 0.5 eV on average, and was about as often too wide as too narrow.", "r²SCAN+U can choose the wrong magnetic order, or give one to a crystal that really has none."], "caution": "Some of these results are doubtful; see the notes after them.", "structure": {"cell": {"a": 5.415, "c": 20.92}, "sites": [["Sr", "3a", 0, 0, 0], ["Sr", "6c", 0, 0, 0.2052], ["Fe", "6c", 0, 0, 0.4034], ["O", "6c", 0, 0, 0.3203], ["O", "18h", 0.1668, 0.8332, 0.1025]], "relaxed_in": "r²SCAN+U (U = 2.5 eV on Fe)", "before_relaxation": {"source": "a calculated one from the Alexandria database", "space_group": "R-3m", "cell": {"a": 5.558, "c": 20.81}, "sites": [["Sr", "3a", 0, 0, 0], ["Sr", "6c", 0, 0, 0.2063], ["Fe", "6c", 0, 0, 0.4061], ["O", "6c", 0, 0, 0.3227], ["O", "18h", 0.1618, 0.8382, 0.1022]]}}, "values": {"formation_energy_eV_per_atom": -2.071, "energy_above_hull_meV_per_atom": 156, "band_gap_eV": 0.39, "gap_is_direct": false, "least_direct_gap_eV": 0.5, "density_g_per_cm3": 4.71, "volume_Å3_per_atom": 13.62, "magnetic_order": "antiferromagnetic", "kind_of_order_is_decided_in_this_method": true, "net_moment_μB_per_formula_unit": 0.0, "dimensions_of_bonding": 3, "is_polar": false, "nearest_neighbours_Å": {"Fe–O": 1.7, "Sr–O": 2.41}, "neighbours": {"Sr1": "12 O (6 at 2.65 and 6 at 3.14 Å) [distorted SrO₁₂ icosahedron]", "Sr2": "10 O (1 at 2.41, 3 at 2.66 and 6 at 2.76 Å)", "Fe": "4 O (3 at 1.70 and 1 at 1.74 Å) [FeO₄ tetrahedron, angles 105 to 113°]", "O1": "1 Fe at 1.74 Å and 4 Sr (1 at 2.41 and 3 at 3.14 Å)", "O2": "1 Fe at 1.70 Å and 4 Sr (1 at 2.65, 1 at 2.66 and 2 at 2.76 Å)"}, "shortest_distances_of_other_pairs_Å": {"Sr–Fe": 3.35, "Sr–Sr": 3.52}, "lowest_mixture_of_other_formulas": [{"formula": "SrFeO3", "space_group": "Pm-3m", "share_of_atoms": 0.769, "formation_energy_eV_per_atom": -2.236, "structure_is_from": "the Materials Project"}, {"formula": "SrO2", "space_group": "C2/c", "share_of_atoms": 0.231, "formation_energy_eV_per_atom": -2.196, "structure_is_from": "OQMD"}], "energy_above_that_mixture_meV_per_atom": 156}, "notes_on_the_results": {"notes": ["Through its 12 O, Sr1 shares faces with 8 Sr, and edges with 6 Sr and 6 Fe. Through its 10 O, Sr2 shares faces with 7 Sr, edges with 3 Fe, and corners with 6 Sr and 4 Fe. Through its 4 O, Fe shares edges with 6 Sr, and corners with 4 Sr.", "The SrO₂ in the mixture lies 9 meV per atom below a measured form, which is in space group I4/mmm (COD 1010114).", "Occupations of the d shells' natural orbitals, out of 1 for each spin, with U = 2.5 eV on Fe: Fe, majority 0.99 × 3, 0.65 × 2 and minority 0.40 × 2, 0.36, 0.27 × 2.", "The electrons with a U may settle in several states, and this is the lowest that a search found in this cell.", "The band gap is indirect, from Γ to the zone-boundary point k = (0, 0.5, 1). The least direct gap lies at the zone-boundary point k = (0.5, 0, 0.5). Here k is in the reciprocal axes of the conventional cell."]}, "run_times": {"relaxation_and_ground_state": ["The learned potential PET-OMat, first guess at the structure, which DFT may not use (13 atoms): 13 s on 4 vCPUs (AMD EPYC).", "r²SCAN+U single point, 23 runs (13 atoms): from 8 s (108 k-points, light settings) to 40 s (4×4×4 k-mesh, spin-polarised) on 4 vCPUs, summing to 7.0 min.", "r²SCAN+U single point, 10 runs: from 8 s (26 atoms, 64 k-points, spin-polarised, light settings) to 14 s (26 atoms, 100 k-points, spin-polarised, light settings) on 16 vCPUs (AMD EPYC), summing to 1.8 min.", "r²SCAN+U search for the lowest filling of the orbitals, 3 runs (13 atoms, 16 k-points, spin-polarised, light settings): 9 to 22 s each on 4 vCPUs (AMD EPYC), summing to 48 s.", "r²SCAN+U relaxation, 2 runs (13 atoms, 245 k-points): 7 s (2 steps) and 16 s (spin-polarised, 8 steps) on 16 vCPUs (AMD EPYC).", "r²SCAN+U relaxation (13 atoms, 108 k-points, 6 steps): 17 s on 4 vCPUs (AMD EPYC).", "r²SCAN+U single point with band energies, 2 runs (13 atoms, 245 k-points, spin-polarised): 17 s (bands at 32 k-points) and 21 s (bands at 91 k-points) on 16 vCPUs (AMD EPYC).", "Together these used 78 vCPU-minutes."]}}